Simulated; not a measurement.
{"molecule": "[InH3]2", "what": "The cross section and rate for the ionisation of indium trihydride dimer by electrons, with its polarisability, in the gas", "formula": "H6In2", "about": "Each species is calculated as one molecule in vacuum, in its lowest form found. Molecules are chosen to fill series, and some have never been made.", "series": ["The ions of the dimer of MH3, in the gas", "The ions of the dimer of InX3, in the gas"], "method": {"structure": "The lowest form found of the neutral, a singlet, from starts that the learned potential OrbMol-v2 proposed. It was relaxed in ωB97X-D3(BJ), in PySCF.", "cross_section": "The binary-encounter-Bethe (BEB) model of Kim and Rudd (Phys. Rev. A 50, 3954), a formula with no fitted constant, on the binding and kinetic energies of Hartree–Fock orbitals from PySCF 2.15.1. Those are in def2-TZVP. The level with the largest share (100%) of the orbital that ωB97X-D3(BJ)'s ion lacks is moved to ωB97M-V's vertical ionisation energy, as is any that lies above that, and the others keep Hartree–Fock's energies, which are often too deep. The rates depend strongly on those levels, so they're rougher than the peak. It's the total over all the ions that a collision gives, but leaves out excitation followed by autoionisation. Orbitals of like energies are listed together. Atoms beyond Ne have that basis uncontracted, and SBKJC core potentials, after Huo and Kim (Chem. Phys. Lett. 319, 576). Ionisation from those cores is left out.", "on_G₀W₀'s_levels": "The same sum, on ωB97X-D3(BJ)'s orbitals in that basis, with their binding energies from PySCF's G₀W₀ (density-fitted, by analytic continuation), and with no level moved. Each estimates a band of the photoelectron spectrum, without spin–orbit coupling, though beyond about 20 eV a real band often breaks up into satellites. Levels that DFT puts deeper than 40 eV only keep DFT's energies, and are marked so. A level's make-up is Löwdin's, in the free atoms' orbitals.", "dipole_and_polarisability": "ωB97M-V without its VV10 term, in PySCF, with all electrons in x2c-TZVPPall and diffuse functions. The polarisability is the electronic part alone, from the dipole in small static fields."}, "checks_against_measurements": ["On 13 measured peak cross sections of main-group molecules (etchants, CO2 and halides of Si, Ga, Ge and Sn), BEB on Hartree–Fock's levels is off by a mean of 1.54 Å² (20.6%), and it misses the limits that were set beforehand (20% in values, 50% in their differences, and 85% of those with the right sign). Its mean signed error is -9.8%, and its largest is 3.71 Å². Its differences between related molecules are 38% off, and 10 of the 11 that are clearly not zero have the right sign. On those 13, BEB on G₀W₀'s levels is off by 22.7%, and misses the limits too. On 7 more (alcohols, oxides of nitrogen and C2H2), which are too few to judge, the two are off by 12.5% and 20.6%, or 16.1% and 19.5% with a rough value for SiMe4.", "The rates, and the cross sections away from the peak, aren't checked.", "On 240 measured photoelectron bands up to 20 eV, of 50 small closed-shell molecules with no metal (matched in order), G₀W₀ is off by a mean of 0.24 eV (1.6%) and at most 1.0 eV, which passes the limit of 3% that was set beforehand. On 58 measured first bands of closed shells, many with heavy atoms, G₀W₀ is off by a mean of 0.15 eV (1.3%) and at most 0.5 eV, which passes the limit of 3% that was set beforehand. Radicals' aren't checked.", "On 16 measured polarisabilities (of hydrides, halides, three metallocenes and OsO4), ωB97M-V is off by a mean of 0.31 Å³ (3.6%), which passes the limit of 6% that was set beforehand, as do its trends. It had no case like this one, so this counts as unchecked."], "vertical_ionisation_energy_eV": {"ωB97M-V": 10.74, "PBE0-D3(BJ)": 10.2, "r²SCAN-D4": 9.97, "B2GP-PLYP-D3(BJ)": 10.49, "CCSD(T)": 10.66}, "Hartree–Fock_orbitals_[binding_eV,kinetic_eV,electrons]": [[11.3, 18.8, 2, "moved to the ionisation energy"], [11.5, 21.2, 2], [11.8, 16.7, 2], [11.8, 20.6, 2], [14.2, 17.8, 2], [17.8, 14.4, 2], [28.1, 121.9, 16], [28.5, 118.5, 4], [97.6, 89.6, 12], [144.9, 59.7, 4]], "BEB_cross_section_Å²": {"12 eV": 0.295, "15 eV": 1.84, "20 eV": 4.23, "30 eV": 7.14, "50 eV": 9.62, "70 eV": 10.1, "100 eV": 9.81, "200 eV": 8.01, "500 eV": 4.96, "1000 eV": 3.1}, "its_peak": {"eV": 72, "Å²": 10.1}, "BEB_rate_coefficient_for_Maxwellian_electrons_m³_per_s": {"kT = 2 eV": {"value": 2.5e-16, "with_the_methods'_highest_and_lowest_ionisation_energies": [2.5e-16, 3.1e-16]}, "kT = 3 eV": {"value": 2.2e-15, "with_the_methods'_highest_and_lowest_ionisation_energies": [2.2e-15, 2.6e-15]}, "kT = 5 eV": {"value": 1.5e-14, "with_the_methods'_highest_and_lowest_ionisation_energies": [1.5e-14, 1.6e-14]}, "kT = 10 eV": {"value": 7.4e-14, "with_the_methods'_highest_and_lowest_ionisation_energies": [7.4e-14, 7.8e-14]}}, "on_G₀W₀'s_levels": {"G₀W₀_levels_[binding_eV,kinetic_eV,electrons,make-up]": [[10.8, 19.9, 2, "69% H 1s, 27% In 5p"], [11.0, 22.4, 2, "65% H 1s, 23% In 5p"], [11.2, 21.8, 2, "68% H 1s, 26% In 5p"], [11.3, 17.2, 2, "62% H 1s, 33% In 5p"], [13.6, 19.2, 2, "44% H 1s, 43% In 5s"], [16.6, 15.6, 2, "47% In 5s, 42% H 1s"], [24.5, 120.4, 16, "99% In 4d"], [24.9, 116.1, 4, "98% In 4d"], [85.4, 89.9, 12, "100% In 4p", "DFT's"], [128.5, 60.5, 4, "99% In 4s", "DFT's"]], "BEB_cross_section_Å²": {"12 eV": 0.494, "15 eV": 2.17, "20 eV": 4.71, "30 eV": 7.96, "50 eV": 10.6, "70 eV": 11.1, "100 eV": 10.8, "200 eV": 8.84, "500 eV": 5.47, "1000 eV": 3.41}, "its_peak": {"eV": 72, "Å²": 11.1}, "BEB_rate_coefficient_for_Maxwellian_electrons_m³_per_s": {"kT = 2 eV": 3e-16, "kT = 3 eV": 2.6e-15, "kT = 5 eV": 1.7e-14, "kT = 10 eV": 8.2e-14}, "agreement": "Its first level, at 10.80 eV, is within 1% of ωB97M-V's vertical ionisation energy without its spin–orbit shift. Its peak is 10% above that on Hartree–Fock's levels, and its rate at kT = 3 eV is 17% above theirs."}, "in_ωB97M-V": {"dipole_moment_D": 0.01, "mean_polarisability_Å³": 12.1}, "atoms_in_ωB97X-D3(BJ)_Å": "In 0.000 0.000 0.000; H 0.389 0.725 1.490; H -1.279 -1.397 0.348; H 0.968 -0.499 -1.308; In -2.807 -0.456 -0.350; H -3.747 0.054 0.975; H -1.524 0.931 -0.721; H -3.228 -1.181 -1.831", "run_times": ["ωB97X-D3(BJ) relaxations of a neutral species, with its vibrations, and its single points in four functionals and with spin–orbit coupling, and its ions at that structure, its Hartree–Fock orbitals and its dipole in small fields, in PySCF (8 atoms): 356 s on 4 vCPUs (AMD EPYC).", "ωB97X-D3(BJ) single points of a neutral and its cation, with the neutral's Hartree–Fock orbitals and G0W0 levels, in PySCF (8 atoms): 18 s on 4 vCPUs (AMD EPYC)."]}